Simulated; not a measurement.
{"formula": "MgScO(BO3)", "space_group": "Pnma", "property": "large polarons", "method": {"name": "r²SCAN, by Fröhlich's model and Feynman's solution of it, from the band masses, the Born charges and the vibrations at Γ", "program": "dft", "known_error": "In our tests on six simple semiconductors and halides, the electrons' coupling lay within 20% of the value that follows from measurements in five (listed by Devreese, arXiv:cond-mat/0004497) and was half of it in CuCl (whose measured phonon we took from memory), and holes, edges of d or f bands and compounds of Pb, Bi or Po weren't tested."}, "notes": ["Masses are in electron masses, at the polar phonons' energy from each band edge, and α is the Fröhlich coupling. The model leaves out short-range forces, which can trap a carrier whatever its α.", "Here k is in the reciprocal vectors of the cell that is given.", "The remaining notes are on the crystal's structure and ground state.", "The gap in r²SCAN is typically 20 to 30% too narrow, by our tests."], "caution": "The crystal's structure or ground state is in some doubt; see the notes after the results.", "values": {"electron_frohlich_coupling": null, "electron_polaron_binding_meV": null, "electron_polaron_mass_m_e": null, "hole_frohlich_coupling": 5.71, "hole_polaron_binding_meV": null, "hole_polaron_mass_m_e": null, "mean_longitudinal_polar_phonon_meV": 76}, "structure": {"cell": {"a": 9.483, "b": 3.23, "c": 9.336}, "sites": [["Mg", "4c", 0.0961, 0.25, 0.1889], ["Sc", "4c", 0.112, 0.25, 0.5887], ["B", "4c", 0.1785, 0.25, 0.8759], ["O", "4c", 0.0139, 0.25, 0.3878], ["O", "4c", 0.0367, 0.25, 0.8502], ["O", "4c", 0.234, 0.25, 0.0129], ["O", "4c", 0.2655, 0.25, 0.756]], "relaxed_in": "r²SCAN", "starting_structure": "a calculated one from the Open Quantum Materials Database"}, "ground_state": {"method": "r²SCAN", "program": "dft", "energy_above_hull_meV_per_atom": 0, "magnetic_order": "none"}, "notes_on_the_results": {"notes": ["ε∞ is 3.28 and ε₀ is 11.1, and 1/ε∞ − 1/ε₀, as a mean over directions, is 0.214. The longitudinal polar modes that screen most lie between 27 and 161 meV. One mean stands for them only roughly.", "Electrons, at a point near k = (0.25, 0, 0): the conductivity mass is 2.7, and α uses ⟨√m⟩² = 3.2. Summed over the polar modes, α is 5.22, and with a mean phonon of 77 meV the length √(ħ/2mω) is 3.9 Å. The polaron is bound by 434 meV, and its mass is 24. With the band's anisotropy, the coupling adds to the polaron's mass, to first order, as α = 7.77 would in a round band. By direction and band, the masses run from about 1.0 to 17 or more, so one mass stands for them only roughly. The polaron's mass is unsure, since at so strong a coupling it rises steeply with any error in α, and the carrier may trap itself. None of these numbers for the electrons counts as a value, since in some directions their band turns back short of the energy at which its mass is fitted, so that the fitted masses jump from one direction to the next.", "Holes, at the zone-boundary point k = (0.5, 0, 0): the conductivity mass is 4.1, and α uses ⟨√m⟩² = 3.8, over 2 bands. Summed over the polar modes, α is 5.71, and with a mean phonon of 76 meV the length √(ħ/2mω) is 3.6 Å. The polaron is bound by 484 meV, and its mass is 29. With the band's anisotropy, the coupling adds to the polaron's mass, to first order, as α = 6.53 would in a round band. The bands' mixing, which is left out, would make the polaron heavier. By direction and band, the masses run from about 2.4 to 17 or more, so one mass stands for them only roughly. The polaron's binding and mass count as no value, since so strongly coupled a carrier may well trap itself and hop, which a large polaron's model doesn't describe.", "Each band within 0.12 eV of an edge is calculated out to 0.4 Å⁻¹ from it, and interpolated smoothly between the calculated directions. The conductivity mass is from the carriers' mean squared speed in those bands, by Boltzmann's weights. Their kT is set to two fifths of the phonons' energy, so that a parabolic band's current would be carried at that energy.", "For the coupling and the range of masses, a band is taken as a parabola in each direction, which understates α and the polaron's mass where it flattens further out. Where it doesn't reach the phonons' energy, the parabola is fitted where it comes nearest to that, and is rough. In the coupling, a split-off band counts by its Boltzmann factor at 300 K, or is left out if it's over 0.04 eV away and flat in some direction. A polaron's mass is the conductivity mass times the factor that Feynman's whole solution gives for the ellipsoid that best fits its band.", "The remaining notes are on the crystal's structure and ground state.", "Learned potentials relaxed some other structures of this formula and put them higher, and DFT didn't calculate them, so one may still be lower."]}, "run_times": {"this_property": ["r²SCAN DFPT Γ-point phonons, permittivity and Born charges with their ground state (28 atoms, 32 k-points, further k-points of its own for the field's response): 33 s on 16 vCPUs (AMD EPYC).", "r²SCAN single point with band energies, 2 runs (28 atoms, 32 k-points): 11 s (bands at 56 k-points) and 16 s (bands at 99 k-points) on 16 vCPUs (AMD EPYC).", "r²SCAN single point with band energies (28 atoms, 32 k-points, bands at 1 k-point): 9 s on 4 vCPUs (AMD EPYC).", "Together these used 17 vCPU-minutes."]}}